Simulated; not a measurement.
{"formula": "Cu2MgSiS4", "space_group": "Pmn2_1", "property": "band gap's change with temperature", "method": {"name": "the non-adiabatic theory of Allen, Heine and Cardona, with r²SCAN's electrons and harmonic phonons from displaced atoms in a supercell, and a learned potential's thermal expansion", "program": "VASP 6.6.1, with our DFT code for the Born charges, the electronic permittivity and the expansion's effect on the gap; UPET 0.3.1 for the learned potentials; phonopy 4.13.0 to test the phonons; and our own scripts for the force constants, the longest polar waves, Fröhlich's estimate and the expansion", "known_error": "In our tests on tetrahedral group IV, III–V and II–VI semiconductors, 12 slopes near 300 K were typically 12% off measurement, mostly too gentle, and 15 zero-point shifts 40% off (most against the values in Miglio et al., arXiv:2011.12765), mostly too large in size, but other crystals may err far more: in LiH the method missed nearly all of the gap's measured fall from 0 to 300 K."}, "notes": ["Each shift, and each change of the cell, is from the static crystal, whose atoms are at rest. A band edge's shift is positive upward in energy. The edges' wave vectors are the ground state's, and a real or warm crystal may order its valleys otherwise. Excitons, spin–orbit coupling and the phonons' anharmonicity are left out.", "The thermal expansion is by the quasi-harmonic approximation to first order, in the learned potential PET-OMAD, on a structure that the potential relaxed and DFT didn't. Its strains are put on the cell that is given, and DFT gives their effect on the gap.", "Such potentials' expansions are typically 10 to 20% off measurement, and sometimes far more, and they often err on which axis expands more.", "The phonons were calculated in one supercell, of 64 atoms and with one wave vector for its electrons, and interpolated to a mesh of 10×12×12, with a correction for longer polar waves.", "The interpolation has the atoms' dipoles but not their quadrupoles, which overstates the piezoelectric coupling to sound, and can steepen the gap's fall by a few hundredths of a meV/K.", "The real gap of some compounds of Cu widens with warming. If this is such a crystal, even the slope's sign may be wrong. After our tests, and with our DFT code, this method gave PbTe +0.03 meV/K in all and −0.08 at a fixed lattice, against a measured +0.3 to +0.5 (quoted in arXiv:1809.02643).", "Fröhlich's binding, αħω, is what the field of the polar phonons alone would give a carrier at its band edge, and is only for comparison. Its mass is the square of the mean of √m over directions and over the edge's bands, a polar phonon's energy from the edge.", "The gap at 300 K is the ground state's gap plus the shift, so it has that gap's error.", "The remaining notes are on the crystal's structure and ground state.", "r²SCAN puts Cu's and Ag's filled d levels too high, so such a compound's gap is typically 0.6 to 1.1 eV too narrow, and can close."], "structure": {"cell": {"a": 7.543, "b": 6.405, "c": 6.17}, "sites": [["Cu", "4b", 0.2479, 0.1767, 0], ["Mg", "2a", 0, 0.3438, 0.4894], ["Si", "2a", 0, 0.6782, 0.9919], ["S", "2a", 0, 0.3589, 0.8887], ["S", "2a", 0, 0.6953, 0.3389], ["S", "4b", 0.2284, 0.8381, 0.8691]], "relaxed_in": "r²SCAN", "starting_structure": "a measured one from the Crystallography Open Database"}, "values": {"slope_at_300_K_meV_per_K": -0.51, "zero_point_shift_meV": -154, "shift_at_300_K_meV": -240, "change_from_0_to_300_K_meV": -86, "band_gap_at_300_K_in_r²SCAN_eV": 1.98, "by_vibrations_at_a_fixed_lattice": {"slope_at_300_K_meV_per_K": -0.36, "zero_point_shift_meV": -115, "shift_at_300_K_meV": -177}, "by_thermal_expansion": {"slope_at_300_K_meV_per_K": -0.15, "zero_point_shift_meV": -38, "shift_at_300_K_meV": -62}, "valence_edge_at_a_fixed_lattice": {"at": "Γ", "slope_at_300_K_meV_per_K": 0.06, "zero_point_shift_meV": 41, "shift_at_300_K_meV": 47}, "conduction_edge_at_a_fixed_lattice": {"at": "Γ", "slope_at_300_K_meV_per_K": -0.31, "zero_point_shift_meV": -74, "shift_at_300_K_meV": -131}, "frohlich_coupling": {"hole": 0.81, "electron": 0.38}, "frohlich_binding_meV": {"hole": 39, "electron": 18}, "frohlich_mass_m_e": {"hole": 1.3, "electron": 0.28}, "mean_electronic_permittivity": 6.0, "mean_static_permittivity": 8.0, "mean_polar_phonon_meV": 47, "mean_phonon_meV": 30, "rms_displacement_along_one_axis_pm": {"Mg": {"0 K": 6.1, "300 K": 11.1}, "Si": {"0 K": 4.8, "300 K": 8.3}, "S": {"0 K": 5.0, "300 K": 9.2}, "Cu": {"0 K": 5.3, "300 K": 12.2}}, "volume_change_in_a_learned_potential_percent": {"0 K": 0.69, "300 K": 1.11}, "axes_change_at_300_K_in_a_learned_potential_percent": {"a": 0.54, "b": 0.27, "c": 0.29}}, "measured": ["Measured: band gap 3.2 eV (orthorhombic).", "Measured: band gap 3.2 eV (powder, UV/Vis/NIR diffuse reflectance)."], "ground_state": {"method": "r²SCAN", "program": "our DFT code", "energy_above_hull_meV_per_atom": 2, "band_gap_eV": 2.22, "magnetic_order": "none"}, "notes_on_the_results": {"notes": ["A second learned potential, PET-MAD, gives its own expansion, likewise of a structure that it relaxed, which moves the gap by −36 meV at 0 K and −58 meV at 300 K, with a slope of −0.138 meV/K.", "Halving that mesh moves the shifts at 0 and 300 K by 9 and 1 meV, and the slope by 0.04 meV/K.", "In VASP's runs for the vibrations, the gap between the wave vectors of the ground state's edges is 2.23 eV before any shift."]}, "run_times": {"this_property": ["Our DFT code, r²SCAN single point, 8 runs (16 atoms): from 25 s (54 k-points) to 57 s (150 k-points) on 4 vCPUs (AMD EPYC), summing to 6.4 min.", "Our DFT code, r²SCAN DFPT permittivity and Born charges with their ground state (16 atoms, 54 k-points, 360-point k-mesh for the field's response in a reduced basis): 11 min on 16 vCPUs (AMD EPYC).", "The learned potential PET-OMAD, relaxation, and quasi-harmonic phonons in supercells (16-atom unit cell): 2.9 min on 4 vCPUs (AMD EPYC).", "Our DFT code, r²SCAN single point with band energies, 7 runs (16 atoms, 36 k-points, bands at 47 k-points): 12 to 24 s each on 16 vCPUs (AMD EPYC), summing to 2.4 min.", "Our DFT code, r²SCAN single point with band energies, 4 runs (16 atoms, 36 k-points): from 16 s (bands at 4 k-points) to 21 s (bands at 7 k-points) on 4 vCPUs (AMD EPYC), summing to 74 s.", "The learned potential PET-MAD, relaxation, and quasi-harmonic phonons in supercells (16-atom unit cell): 4.3 min on 4 vCPUs (AMD EPYC)."]}}